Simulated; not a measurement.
{"formula": "Nb12Rh3Ir", "space_group": "Pmmm", "property": "electric field gradients and quadrupole couplings", "method": {"name": "r²SCAN", "program": "dft", "known_error": "In our tests on 74 crystals, 83 quadrupole couplings of various elements lay typically 10% from the measured ones, and within 25% four times in five, though small ones can be far off."}, "notes": ["Spin–orbit coupling is left out, which can move the gradients at and beside Ir. In our tests it moved some heavy elements' by next to nothing, and Bi's in Bi₂Se₃ by over half."], "caution": "Some of these results are doubtful; see the notes after them.", "values": {"sites": null}, "structure": {"cell": {"a": 5.149, "b": 5.15, "c": 10.296}, "sites": [["Nb", "2i", 0.2499, 0, 0], ["Nb", "2j", 0.2506, 0, 0.5], ["Nb", "2r", 0, 0.5, 0.1249], ["Nb", "2r", 0, 0.5, 0.375], ["Nb", "4v", 0.5, 0.2502, 0.2505], ["Rh", "1f", 0.5, 0.5, 0], ["Rh", "2q", 0, 0, 0.2497], ["Ir", "1h", 0.5, 0.5, 0.5]], "relaxed_in": "r²SCAN", "starting_structure": "a guess, made by putting other elements into another crystal's structure, and relaxing or resizing it with learned potentials"}, "ground_state": {"method": "r²SCAN", "program": "dft", "energy_above_hull_meV_per_atom": 0, "magnetic_order": "none"}, "notes_on_the_results": {"notes": ["The gradients are for atoms at rest. Vzz is the tensor's principal value of largest size, in 10²¹ V/m², and η its asymmetry. C_Q is the size of eQVzz/h, for ¹⁹¹Ir, which has spin 3/2 and Q = +816 mb (Stone, IAEA, INDC(NDS)-0833, 2021). A site's number counts its element's sites in the structure's order. None is given as a value, since a gradient at Ir didn't settle.", "The gradient at Ir didn't settle, since its Vzz of about +0.20 changes by 0.16 on a coarser mesh of k-points.", "Vzz at other sites: Nb1 +10.1, Nb2 +9.32, Nb3 +9.94, Nb4 +9.54, Nb5 +9.77, Rh1 −0.10, Rh2 −0.05. Vzz at Rh is unsure, since it changes much with the k-points.", "At another element's site that isn't called unsure, a coarser mesh of k-points may change the gradient by up to a quarter, or by 0.04 × 10²¹ V/m² where it is small."]}, "run_times": {"this_property": ["r²SCAN single point with electric field gradients, 2 runs (16 atoms, 800 eV cutoff): 37 s (320 k-points) and 64 s (700 k-points) on 16 vCPUs (AMD EPYC)."]}}